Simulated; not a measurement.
{"formula": "NiSO4·H2O", "space_group": "C2/c", "property": "infrared spectrum", "method": {"name": "r²SCAN+U (U = 2.4 eV on Ni), from the harmonic vibrations at Γ and the Born charges, with those charges from Berry phases, and with the electronic permittivity in HSE06", "program": "dft", "known_error": "In our tests of r²SCAN on 200 measured infrared and Raman lines of 41 crystals, half of the frequencies were within 1.6% and nine in ten within 7%, soft ones worst, but no intensity was compared with a measurement; none of those tests was on a magnet."}, "notes": ["In our tests HSE06's electronic permittivity was 5% below the measured one in MnO, and 7 to 25% below PBEsol+U's in four oxides.", "By symmetry, the optical modes are 11Ag + 13Bg, seen in Raman spectra alone; and 13Au + 14Bu, seen in infrared spectra alone.", "Only a few kinds of bond are examined in naming a mode's motion, so it may also stretch others.", "The lines are at their harmonic, transverse frequencies. Stability away from Γ wasn't calculated. Intensities are areas, averaged over directions and for a mole of the formula as it's written. A relative one has the largest as 100, and is null where symmetry forbids the line. Brackets give the direction of the field that is absorbed. Only the main shares of the kinetic energy are given.", "Harmonic stretches of bonds to H lie several per cent above the real ones.", "The remaining notes are on the crystal's structure and ground state.", "In our tests on oxides of divalent Mn or Ni, the gap in r²SCAN with a U was mostly too narrow, by up to 1.8 eV.", "r²SCAN+U can choose the wrong magnetic order, or give one to a crystal that really has none."], "structure": {"cell": {"a": 6.762, "b": 7.693, "c": 7.409, "beta": 116.82}, "sites": [["Ni", "4c", 0.25, 0.25, 0], ["H", "8f", 0.0871, 0.0454, 0.7038], ["S", "4e", 0, 0.4107, 0.25], ["O", "4e", 0, 0.8793, 0.25], ["O", "8f", 0.0162, 0.302, 0.0943], ["O", "8f", 0.2009, 0.4767, 0.8425]], "relaxed_in": "r²SCAN+U (U = 2.4 eV on Ni)", "starting_structure": "a measured one from the Crystallography Open Database"}, "values": {"infrared_active_lines": 27, "strongest_line_cm-1": 3237, "its_intensity_km_per_mol": 2813, "total_intensity_km_per_mol": 8265, "highest_polar_longitudinal_frequency_cm-1": 3329, "lines": [{"frequency_cm-1": 64, "symmetry": "Bg", "relative_intensity": null, "raman_active": true, "kinetic_energy": "O 90%", "motion": "turns SO₄ groups"}, {"frequency_cm-1": 117, "symmetry": "Au (∥ b)", "relative_intensity": 0, "raman_active": false, "kinetic_energy": "O 62%, Ni 35%"}, {"frequency_cm-1": 121, "symmetry": "Bu (⊥ b)", "relative_intensity": 0, "raman_active": false, "kinetic_energy": "O 77%, Ni 21%", "motion": "turns SO₄ groups"}, {"frequency_cm-1": 130, "symmetry": "Bg", "relative_intensity": null, "raman_active": true, "kinetic_energy": "O 79%, S 20%", "motion": "shifts SO₄ groups"}, {"frequency_cm-1": 145, "symmetry": "Ag", "relative_intensity": null, "raman_active": true, "kinetic_energy": "O 77%, S 23%", "motion": "shifts SO₄ groups"}, {"frequency_cm-1": 187, "symmetry": "Bu (⊥ b)", "relative_intensity": 0, "raman_active": false, "kinetic_energy": "Ni 56%, O 39%"}, {"frequency_cm-1": 189, "symmetry": "Bu (⊥ b)", "relative_intensity": 2, "raman_active": false, "kinetic_energy": "Ni 49%, O 46%"}, {"frequency_cm-1": 202, "symmetry": "Au (∥ b)", "relative_intensity": 0, "raman_active": false, "kinetic_energy": "Ni 70%, O 25%"}, {"frequency_cm-1": 207, "symmetry": "Bg", "relative_intensity": null, "raman_active": true, "kinetic_energy": "O 70%, S 22%", "motion": "shifts SO₄ groups"}, {"frequency_cm-1": 237, "symmetry": "Au (∥ b)", "relative_intensity": 3, "raman_active": false, "kinetic_energy": "Ni 71%, O 27%"}, {"frequency_cm-1": 250, "symmetry": "Bg", "relative_intensity": null, "raman_active": true, "kinetic_energy": "O 96%", "motion": "turns SO₄ groups"}, {"frequency_cm-1": 253, "symmetry": "Ag", "relative_intensity": null, "raman_active": true, "kinetic_energy": "O 92%", "motion": "turns SO₄ groups"}, {"frequency_cm-1": 256, "symmetry": "Bu (⊥ b)", "relative_intensity": 3, "raman_active": false, "kinetic_energy": "O 43%, Ni 35%, H 19%"}, {"frequency_cm-1": 274, "symmetry": "Bg", "relative_intensity": null, "raman_active": true, "kinetic_energy": "O 76%, H 16%", "motion": "shifts H₂O groups"}, {"frequency_cm-1": 299, "symmetry": "Ag", "relative_intensity": null, "raman_active": true, "kinetic_energy": "O 89%", "motion": "shifts H₂O groups"}, {"frequency_cm-1": 301, "symmetry": "Bu (⊥ b)", "relative_intensity": 7, "raman_active": false, "kinetic_energy": "O 66%, Ni 21%"}, {"frequency_cm-1": 301, "symmetry": "Au (∥ b)", "relative_intensity": 1, "raman_active": false, "kinetic_energy": "Ni 54%, O 40%", "motion": "stretches Ni–O"}, {"frequency_cm-1": 307, "symmetry": "Bu (⊥ b)", "relative_intensity": 6, "raman_active": false, "kinetic_energy": "O 61%, Ni 32%", "motion": "stretches Ni–O"}, {"frequency_cm-1": 359, "symmetry": "Au (∥ b)", "relative_intensity": 0, "raman_active": false, "kinetic_energy": "O 64%, Ni 29%", "motion": "shifts H₂O groups"}, {"frequency_cm-1": 369, "symmetry": "Bg", "relative_intensity": null, "raman_active": true, "kinetic_energy": "O 89%", "motion": "shifts H₂O groups"}, {"frequency_cm-1": 371, "symmetry": "Bu (⊥ b)", "relative_intensity": 2, "raman_active": false, "kinetic_energy": "O 79%", "motion": "shifts H₂O groups"}, {"frequency_cm-1": 411, "symmetry": "Ag", "relative_intensity": null, "raman_active": true, "kinetic_energy": "O 99%", "motion": "bends SO₄ groups"}, {"frequency_cm-1": 420, "symmetry": "Au (∥ b)", "relative_intensity": 0, "raman_active": false, "kinetic_energy": "O 98%", "motion": "bends SO₄ groups"}, {"frequency_cm-1": 520, "symmetry": "Ag", "relative_intensity": null, "raman_active": true, "kinetic_energy": "O 97%", "motion": "bends SO₄ groups"}, {"frequency_cm-1": 542, "symmetry": "Au (∥ b)", "relative_intensity": 0, "raman_active": false, "kinetic_energy": "O 94%", "motion": "bends SO₄ groups"}, {"frequency_cm-1": 591, "symmetry": "Bu (⊥ b)", "relative_intensity": 6, "raman_active": false, "kinetic_energy": "O 69%, S 27%", "motion": "bends SO₄ groups"}, {"frequency_cm-1": 603, "symmetry": "Bg", "relative_intensity": null, "raman_active": true, "kinetic_energy": "O 52%, H 32%, S 16%", "motion": "bends SO₄ groups"}, {"frequency_cm-1": 611, "symmetry": "Bg", "relative_intensity": null, "raman_active": true, "kinetic_energy": "O 76%, S 23%", "motion": "bends SO₄ groups"}, {"frequency_cm-1": 618, "symmetry": "Bu (⊥ b)", "relative_intensity": 14, "raman_active": false, "kinetic_energy": "O 57%, H 21%, S 18%", "motion": "bends SO₄ groups"}, {"frequency_cm-1": 618, "symmetry": "Au (∥ b)", "relative_intensity": 2, "raman_active": false, "kinetic_energy": "O 77%, S 21%", "motion": "bends SO₄ groups"}, {"frequency_cm-1": 619, "symmetry": "Ag", "relative_intensity": null, "raman_active": true, "kinetic_energy": "O 79%, S 21%", "motion": "bends SO₄ groups"}, {"frequency_cm-1": 711, "symmetry": "Bg", "relative_intensity": null, "raman_active": true, "kinetic_energy": "H 51%, O 43%", "motion": "turns H₂O groups"}, {"frequency_cm-1": 719, "symmetry": "Bu (⊥ b)", "relative_intensity": 4, "raman_active": false, "kinetic_energy": "H 57%, O 38%", "motion": "turns H₂O groups"}, {"frequency_cm-1": 940, "symmetry": "Bu (⊥ b)", "relative_intensity": 38, "raman_active": false, "kinetic_energy": "H 68%, O 26%", "motion": "turns H₂O groups"}, {"frequency_cm-1": 987, "symmetry": "Au (∥ b)", "relative_intensity": 0, "raman_active": false, "kinetic_energy": "H 76%, O 23%", "motion": "turns H₂O groups"}, {"frequency_cm-1": 997, "symmetry": "Bg", "relative_intensity": null, "raman_active": true, "kinetic_energy": "H 88%", "motion": "turns H₂O groups"}, {"frequency_cm-1": 998, "symmetry": "Ag", "relative_intensity": null, "raman_active": true, "kinetic_energy": "O 80%, H 16%", "motion": "stretches S–O symmetrically"}, {"frequency_cm-1": 1001, "symmetry": "Au (∥ b)", "relative_intensity": 4, "raman_active": false, "kinetic_energy": "O 72%, H 22%", "motion": "stretches S–O"}, {"frequency_cm-1": 1020, "symmetry": "Ag", "relative_intensity": null, "raman_active": true, "kinetic_energy": "H 82%, O 15%", "motion": "turns H₂O groups"}, {"frequency_cm-1": 1067, "symmetry": "Bg", "relative_intensity": null, "raman_active": true, "kinetic_energy": "O 55%, S 44%", "motion": "stretches S–O antisymmetrically"}, {"frequency_cm-1": 1082, "symmetry": "Bu (⊥ b)", "relative_intensity": 10, "raman_active": false, "kinetic_energy": "O 45%, S 36%, H 20%", "motion": "stretches S–O antisymmetrically"}, {"frequency_cm-1": 1093, "symmetry": "Ag", "relative_intensity": null, "raman_active": true, "kinetic_energy": "O 62%, S 37%", "motion": "stretches S–O antisymmetrically"}, {"frequency_cm-1": 1110, "symmetry": "Au (∥ b)", "relative_intensity": 29, "raman_active": false, "kinetic_energy": "O 61%, S 38%", "motion": "stretches S–O antisymmetrically"}, {"frequency_cm-1": 1157, "symmetry": "Bu (⊥ b)", "relative_intensity": 35, "raman_active": false, "kinetic_energy": "O 54%, S 43%", "motion": "stretches S–O antisymmetrically"}, {"frequency_cm-1": 1201, "symmetry": "Bg", "relative_intensity": null, "raman_active": true, "kinetic_energy": "O 54%, S 43%", "motion": "stretches S–O antisymmetrically"}, {"frequency_cm-1": 1575, "symmetry": "Ag", "relative_intensity": null, "raman_active": true, "kinetic_energy": "H 94%", "motion": "bends H₂O groups"}, {"frequency_cm-1": 1590, "symmetry": "Au (∥ b)", "relative_intensity": 2, "raman_active": false, "kinetic_energy": "H 94%", "motion": "bends H₂O groups"}, {"frequency_cm-1": 3237, "symmetry": "Bu (⊥ b)", "relative_intensity": 100, "raman_active": false, "kinetic_energy": "H 92%", "motion": "stretches O–H antisymmetrically"}, {"frequency_cm-1": 3242, "symmetry": "Bg", "relative_intensity": null, "raman_active": true, "kinetic_energy": "H 92%", "motion": "stretches O–H antisymmetrically"}, {"frequency_cm-1": 3244, "symmetry": "Ag", "relative_intensity": null, "raman_active": true, "kinetic_energy": "H 96%", "motion": "stretches O–H symmetrically"}, {"frequency_cm-1": 3254, "symmetry": "Au (∥ b)", "relative_intensity": 21, "raman_active": false, "kinetic_energy": "H 96%", "motion": "stretches O–H symmetrically"}]}, "ground_state": {"method": "r²SCAN+U", "program": "dft", "energy_above_hull_meV_per_atom": 0, "magnetic_order": "antiferromagnetic"}, "notes_on_the_results": {"notes": ["The Born charges, as means over directions and each element's atoms, are 2.23 for Ni, 0.70 for H, 3.78 for S and −1.48 for O. A line's dipole needn't follow from the mean Born charges, since their principal values run from 0.35 to 1.39 for H and from −2.66 to −0.86 for O."]}, "run_times": {"this_property": ["r²SCAN+U finite-difference Γ-point phonons with their ground state (36 atoms, 36 k-points, spin-polarised): 7.5 min on 16 vCPUs (AMD EPYC).", "r²SCAN+U single point with Berry-phase polarisation, 28 runs (36 atoms, 36 k-points, spin-polarised): 10 to 40 s each on 16 vCPUs (AMD EPYC), summing to 14 min.", "HSE06 single point (36 atoms, 8 k-points, spin-polarised): 46 s on 16 vCPUs (AMD EPYC).", "HSE06 DFPT permittivity and Born charges with their ground state (36 atoms, 8 k-points, further k-points of its own for the field's response, spin-polarised): 6.5 min on 16 vCPUs (AMD EPYC).", "Together these used 7.8 vCPU-hours."]}}